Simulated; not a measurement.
{"film": "amorphous InGaZnO₄ of low density (4.75 g/cm³)", "defect": "two H in an oxygen vacancy", "method": "Plane-wave PAW DFT in VASP 6.6.1, with the potentials In_d, Ga_d_GW, Zn, O and H, at 450 eV, in a periodic amorphous cell of about 72 metal atoms, made self-consistent at the one k-point (¼, ¼, ¼). Each run begins with a rough one in PBEsol, which in a charged cell gives a BRMIX warning, as it starts from neutral atoms. Every run is a single point at a structure that r²SCAN relaxed in our DFT code, in a cell that a learned potential had quenched. A defect's structure is a minimum from a search about one site. It needn't be the lowest there, nor its charge the stable one. The cell has one defect for about 100 O, and a uniform background cancels any charge. Its O are matched to the perfect film's by the least movement, which also names any vacant site, and a distance from the defect is from the nearest of that site and its H. r²SCAN and LAK are meta-GGAs, and HSE06 is a screened hybrid. A shift is a core electron's binding energy, as XPS sees it, less its element's mean in the perfect cell. An initial-state shift has no hole, and is that of the depth of r²SCAN's 1s level, for the metals too. A shift with the hole comes from the cost in total energy of taking an electron from one atom's O 1s, In 3d, Ga 2p or Zn 2p shell and out of the cell, while the valence electrons relax, without spin, and the atoms and the other core electrons are held. That cost less the 1s level's depth is set against its mean over eight O, or two atoms of that metal, drawn at random from the perfect cell, and the difference is added to the initial-state shift. A defect's cell is aligned with the perfect one on the levels of the half of the atoms that lie furthest from the defect. The atoms described are any hydroxyl's O, the nearest metal to any H on metal and, where electrons are trapped, the nearby metal or pair of metals whose spheres gain most s electrons in r²SCAN. Beside an H, those must also match the metals that hold the electrons in our DFT code. If that leaves no O or no metal, the most changed one is added, which is that within 4 Å whose 1s level the defect moves most, up or down. In, Ga and Zn count as bonded to O within 2.65, 2.35 and 2.5 Å, and to H within 2.45, 2.2 and 2.25, and H to O within 1.3.", "film's_making": "The film is modelled by 8 cubic, periodic and stoichiometric cells of 168 atoms, with no surface and no hydrogen of their own. A learned potential cooled each from a melt, at 10 K/ps from 1,900 to 700 K, in a swollen box that it then released, which left it less dense, with wider voids. r²SCAN relaxed the cells to zero pressure, though a cube keeps a shear stress of about 1 GPa, and aged them: it put a vacancy (neutral, and +2) or a proton at each O, or a hydride beside each metal atom, relaxed, undid that and relaxed again, and kept any form that was over 0.04 eV lower with no O–O or metal–metal bond. A wider search can still find lower ones. A sputtered or ALD film isn't made so, and its structure may differ.", "known_errors": "An initial-state shift can have the wrong sign beside a defect: in our first 450 or so defects, r²SCAN's hole added 0.4 to 1.0 eV at a hydroxyl, and took 0.3 to 1.0 eV from a metal with trapped electrons, 0.2 ± 0.1 from a hydride's metal and 0.1 ± 0.2 from an O beside a vacancy. Beside a charged defect that was alone, with no free carriers, the shifts would be roughly 0.2 eV higher for each positive charge and lower for each negative one, which can be 100% of them, and that isn't added. The few drawn atoms leave the zero of the shifts with a hole unsure by about 0.04 eV, or 8% of a shift of 0.5 eV. In five defects' cells, a cutoff of 600 eV or four k-points moved r²SCAN's shifts by at most 0.01 eV, or 2% of their mean size. Between gases, such shifts were within about 5% of those of PySCF with all electrons, though each metal had only two or three gases. No larger cell was tried, and no second code has repeated a film.", "lab_check": "Against hydroxyls' measured O 1s shifts in eight crystalline hydroxides and oxyhydroxides, r²SCAN's were 14% (0.16 eV) off on average, mostly too small, which passes our bar of 25%. LAK's and HSE06's were 12% off. In amorphous InGaZnO₄, ZnGa₂O₄ and ZnAl₂O₄, seven separations of O 1s from a metal's line, less the same in that metal's own oxide, were 92% (0.23 eV) off in r²SCAN, which misses that bar, though the sources themselves scatter by 0.1 to 0.3 eV. The shifts of metal–metal bonds in GaSe and InSe had the right sign and were 33% too small, but are too few for a test. No shift at a vacancy or a hydride was checked.", "series": "XPS shifts: pairs of H in oxygen vacancies in amorphous InGaZnO₄ of low density (4.75 g/cm³)", "cell": {"name": "cell 7, site 148", "atoms_with_no_defect": "In24 Ga24 Zn24 O96", "side_Å": 13.74, "film's_density_g/cm³": 4.75}, "charge": "0", "hydrogen_is": "two H on metals", "metals_about_the_vacant_site_in_the_perfect_film": "InGaZn", "atoms_within_4_Å_of_the_defect_or_described_below,_by_their_numbers_in_this_cell,_xyz_in_Å": "the vacant site: 0.94 -0.38 -0.80; H 167: 0.00 0.00 0.00; H 168: 1.68 -0.55 -0.95; Ga 44: -1.01 -0.90 -0.71; In 17: 2.44 0.14 -2.37; Zn 52: 2.60 -0.81 0.53; O 123: -2.69 -0.40 -0.18; O 91: 2.00 -3.16 -1.68; O 164: 3.51 1.52 -1.22; O 78: 1.45 -2.22 1.32; O 162: -0.79 -2.77 -0.28; O 151: 4.21 -1.62 -0.03; O 86: 0.00 -0.27 2.93; Ga 24: 1.01 -3.31 -0.16; O 125: -1.48 -0.67 -2.52; Zn 48: -0.37 -2.02 2.28; O 117: 3.79 -1.29 -3.08; O 102: 2.69 0.64 1.76; O 136: 0.91 -1.12 -3.93; In 16: 4.26 -2.89 -1.60; In 23: 2.22 -2.71 -3.73; O 153: 2.02 1.29 -3.99; Ga 31: 1.75 0.20 3.26; Ga 46: -0.94 -1.40 -4.09; Ga 25: -1.30 0.79 3.65", "atoms": [{"line": "O 1s of atom 123", "is": "the most changed O within 4 Å", "neighbours_(and_how_many_O_each_metal_has)": "Ga at 1.83 Å (3 O), In at 2.06 Å (6 O), In at 2.13 Å (5 O)", "from_the_defect_Å": 2.73, "in_the_perfect_film": "Ga at 1.84 Å (4 O), In at 2.11 Å (6 O), In at 2.20 Å (5 O)", "moved_from_there_Å": 0.36, "initial-state_shift_in_r²SCAN_eV": -0.45, "of_which_the_change_from_the_perfect_film_eV": -0.29, "shift_with_the_hole_eV": {"r²SCAN": -0.4, "LAK": -0.39, "HSE06": -0.39}}, {"line": "Ga 2p of atom 44", "is": "the nearest metal to an H on metal", "neighbours": "O at 1.83, 1.88 and 1.93 Å; H at 1.53 Å; nearest metal In at 2.99 Å", "from_the_defect_Å": 1.53, "in_the_perfect_film": "O at 1.83, 1.84, 1.87 and 1.90 Å; nearest metal In at 3.02 Å", "moved_from_there_Å": 0.33, "initial-state_shift_in_r²SCAN_eV": -0.08, "of_which_the_change_from_the_perfect_film_eV": -0.18, "shift_with_the_hole_eV": {"r²SCAN": -0.13, "LAK": -0.12, "HSE06": -0.18}}, {"line": "In 3d of atom 17", "is": "the nearest metal to an H on metal", "neighbours": "O at 2.04, 2.09, 2.09 and 2.52 Å; H at 1.75 Å; nearest metal Zn at 3.05 Å", "from_the_defect_Å": 1.75, "in_the_perfect_film": "O at 2.05, 2.06, 2.10, 2.11 and 2.39 Å; nearest metal Zn at 3.03 Å", "moved_from_there_Å": 0.24, "initial-state_shift_in_r²SCAN_eV": 0.25, "of_which_the_change_from_the_perfect_film_eV": 0.15, "shift_with_the_hole_eV": {"r²SCAN": 0.08, "LAK": 0.11, "HSE06": 0.07}}], "other_atoms_within_4_Å": {"columns": "the atom (and its neighbours), its distance from the defect in Å, its initial-state shift in r²SCAN, and the change in that from the perfect film, in eV", "rows": ["Zn 52 (3 O and 1 H, was 4 O) 1.76 0.09 0.61", "O 91 (In2Ga) 2.73 -0.07 0.04", "O 164 (In2Ga) 2.77 -0.07 -0.16", "O 78 (Ga2Zn2) 2.83 0.15 0.08", "O 162 (Ga2Zn) 2.89 0.50 0.04", "O 151 (InZn2) 2.90 -0.58 0.04", "O 86 (Ga2Zn) 2.94 0.19 -0.05", "Ga 24 (4 O) 2.95 0.23 0.07", "O 125 (InGa2) 2.98 0.07 -0.03", "Zn 48 (4 O) 3.07 0.06 0.00", "O 117 (In3Zn) 3.09 -0.02 -0.01", "O 102 (GaZn2) 3.13 0.00 0.17", "O 136 (In2Ga2) 3.13 0.34 -0.01", "In 16 (6 O) 3.55 -0.08 -0.01", "In 23 (5 O) 3.56 0.22 0.03", "O 153 (In2Ga) 3.57 0.26 0.05", "Ga 31 (4 O) 3.70 -0.09 0.06", "Ga 46 (4 O) 3.93 0.34 0.05", "Ga 25 (4 O) 3.95 -0.24 0.01"]}, "initial-state_shifts_in_r²SCAN_of_the_cell's_95_O": {"mean_change_from_the_perfect_film_of_the_12_within_4_Å_eV": -0.01, "greatest_eV": {"here": 0.78, "at_the_same_sites_in_the_perfect_film": 0.76}, "number_over_+0.8_eV": {"here": 0, "at_the_same_sites_in_the_perfect_film": 0}}, "mean_seconds_for_one_hole_on_16_vCPUs,_with_the_last_two_starting_from_r²SCAN's_orbitals": {"the start in PBEsol": 336, "r²SCAN": 585, "LAK": 680, "HSE06": 3409}, "run_times": ["r²SCAN ground state, with core levels and field gradients, in VASP, 2 runs (168 to 169 atoms): 813 to 931 s each on 16 vCPUs (AMD EPYC).", "single points with a core hole in r²SCAN, then LAK, then HSE06, in VASP, 3 runs (169 atoms): 4,640 to 5,472 s each on 16 vCPUs (AMD EPYC).", "LAK ground state, with core levels and field gradients, in VASP (169 atoms): 1,110 s on 16 vCPUs (AMD EPYC).", "HSE06 ground state, with core levels and field gradients, in VASP (169 atoms): 5,714 s on 16 vCPUs (Intel Xeon)."]}